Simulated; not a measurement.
{"formula": "Rb3UCl7", "space_group": "Cm", "property": "refractive index and optical absorption", "method": {"name": "r²SCAN+U by independent particles, moved to HSE06's gap, without excitons, local fields, phonons or spin–orbit coupling", "program": "dft", "known_error": "We have no test on magnets, and in our tests on 54 other crystals with direct gaps over 1.2 eV, it missed the refractive index measured below the gap by 3% on average."}, "notes": ["In a magnet one shift for all transitions is crude, and those within an ion's own shell, which colour many such crystals, are missing. With uranium, spin–orbit coupling could lower the edge by anything from almost nothing to about 1.2 eV, and no value from this spectrum is corrected for that. If p, d or f levels of uranium form a band edge, spin–orbit coupling mixes them, which can brighten a weak or forbidden transition, though not one that parity forbids, and can shrink the spread between polarisations. r²SCAN+U misplaces the f levels of uranium, so the transitions from or to them are unreliable.", "Spin–orbit coupling, which is left out, splits a partly filled f shell, and may change the gap and this spectrum markedly.", "The onsets share the error of HSE06's gap. We have no test on such magnets, and in our tests on four magnetic dioxides of actinides HSE06 missed the measured gap by 0.3 eV on average.", "Coordinates of k are in the reciprocal axes of the conventional cell.", "The remaining notes are on the crystal's structure and ground state.", "The ground state's moments on uranium are the spins alone, without the orbital moments that spin–orbit coupling brings. The real moments on uranium, and their order, may be quite different, or they may vanish.", "In our tests on UO₂, CeO₂ and CeF₃, the gap in r²SCAN+U was about 1 to 3 eV too narrow (against the measured gaps in Chen and Kaltsoyannis, J. Phys. Chem. C 126, 11426, 2022; Lukens et al., Chemical Science, 2023; and Itoh et al., Journal of Luminescence, 2009).", "With spin–orbit coupling a gap in r²SCAN+U is usually too narrow, so it needn't be nearer the real one than the gap without.", "r²SCAN+U can choose the wrong magnetic order, or give one to a crystal that really has none."], "caution": "Some of these results are doubtful; see the notes after them.", "structure": {"cell": {"a": 11.059, "b": 10.233, "c": 8.399, "beta": 126.76}, "sites": [["Rb", "2a", 0, 0, 0], ["Rb", "4b", -0.0111, 0.2726, 0.4108], ["U", "2a", 0.4456, 0, 0.8599], ["Cl", "2a", 0.1524, 0, 0.4851], ["Cl", "2a", 0.2972, 0, 0.0182], ["Cl", "2a", 0.6275, 0, 0.7518], ["Cl", "4b", 0.135, 0.3343, 0.1662], ["Cl", "4b", 0.3773, 0.246, 0.7041]], "relaxed_in": "r²SCAN+U (U = 1 eV on uranium)", "starting_structure": "a calculated one from the Alexandria database"}, "values": {"refractive_index_at_long_wavelengths": 1.62, "electronic_permittivity": 2.64, "refractive_index_at_589_nm": 1.65, "refractive_index_at_589_nm_by_polarisation": {"along a": 1.63, "perpendicular to the ab plane": 1.66, "along b": 1.66}, "birefringence_at_long_wavelengths": 0.022, "birefringence_at_589_nm": 0.027, "abbe_number": 33, "onset_of_direct_absorption_at_1_per_μm_eV": 3.95, "onset_above_band_gap_eV": 0.7, "onset_of_direct_absorption_at_10_per_μm_eV": 5.37, "direct_absorption_at_589_nm_per_μm": 0, "efficiency_of_an_ideal_solar_cell_0.5_μm_thick_by_direct_absorption_percent": 0.6}, "ground_state": {"method": "r²SCAN+U", "program": "dft", "energy_above_hull_meV_per_atom": 30, "magnetic_order": "ferromagnetic", "kind_of_order_is_decided_in_this_method": false}, "notes_on_the_results": {"notes": ["Every transition is moved up by 1.47 eV, which makes the least direct gap 3.25 eV, as in HSE06. That is also its band gap.", "The transition across r²SCAN+U's least direct gap, at the zone-boundary point k = (0, 0, 0.5), is forbidden or nearly so: its Kane energy 2|p|²/m is under 0.01 eV. No transition at that point up to 3.0 eV higher has a mean Kane energy of 1 eV.", "Direct absorption that is under 1 per μm, but can still matter in a thick piece, begins at the least direct gap of 3.25 eV.", "Some polarisation reaches 1 per μm at 3.38 eV, but from 3.51 to 3.71 eV none does, and only at 4.60 eV do they all. The first polarisation lies perpendicular to the ab plane and the last at 24° from c, 59° apart. In between, the strongest absorption falls back to 0.09 per μm, at 3.56 eV.", "Up to 10 eV, the mean ε₂, smoothed by 0.1 eV, has 5 peaks, of which the lowest in energy and the most prominent are 0.33 at 4.3 eV, 1.3 at 6.1 eV, 1.1 at 7.5 eV and 1.8 at 8.0 eV.", "A weaker band lies below the main absorption, and the onset at 1 per μm may be either's.", "The remaining notes are on the crystal's structure and ground state.", "The magnetic order is undecided, since the lowest states are too close to rank with confidence. The spins lie 7.5 Å or more apart and hardly couple, so they would be paramagnetic at all but the lowest temperatures."]}, "run_times": {"this_property": ["HSE06 single point with band energies, 2 runs (11 atoms, 3×3×3 k-mesh, bands at 6 k-points, spin-polarised): 7.1 to 11 min each on 16 vCPUs (Intel Xeon).", "PBEsol+U single point, 2 runs (11 atoms, 2×2×2 k-mesh, spin-polarised): 15 to 60 s each on 4 vCPUs (Intel Xeon).", "PBEsol+U search for the lowest filling of the orbitals (11 atoms, 2×2×2 k-mesh, spin-polarised, light settings): 3.8 min on 4 vCPUs (Intel Xeon).", "r²SCAN+U single point with independent-particle optics, 2 runs (11 atoms, 128 k-points, spin-polarised): 2.0 min (1 k-point for the optics, 35 empty bands) and 14 min (78 empty bands, k·p interpolation between the k-points) on 16 vCPUs (Intel Xeon).", "Together these used 9.3 vCPU-hours."]}}